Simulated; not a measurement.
{"property": "energy of a planar fault in a random alloy", "host": "Ti", "host_structure": "hcp", "alloy": "Ti(1−x)Zr(x) at x = 0.5", "fault": "I2 stacking fault on (0 0 0 1)", "series": ["The I2 stacking fault on (0 0 0 1) in hcp Ti(1−x)Zr(x)"], "definition": "The energy is the excess over the same cell before it slips, for each unit of area. It's the mean over six planes, each slipped in turn, with no atoms changing places, and so with no segregation. The alloy is taken as random, in the host's structure, and needn't be stable so.", "method": "r²SCAN, with plane waves and PAW, in a leaning periodic cell of 72 atoms with no vacuum, and one fault in its 15 Å. The cell is a special quasirandom one of our own making, with as many guests in each plane, annealed so that their pairs, and the changes in those on slipping, are near a random alloy's. Its volume and c/a and atoms were relaxed. After each slip the atoms and the cell's height relaxed again. The plane waves faded out smoothly about a cutoff of 360 eV, with Gaussian smearing of 0.2 eV, and energies are taken to zero width. It was relaxed on 3×3×2 k-points, and its energy is on 5×5×4. The DFT code's search for lower electronic states ran on each final structure, on the coarser mesh, and included magnetic ones. PBEsol and RPBE repeated every slip as single points on r²SCAN's structures, at 330 and 330 eV. The structures were scaled by 0.989 for PBEsol and 1.011 for RPBE, which brings the pure host to that functional's own volume. There is no spin–orbit coupling, and no vibration or temperature. r²SCAN took 3 such cells, from different seeds, and the energy is their mean. The other methods took the first alone, and add r²SCAN's change from that to the mean. The details below are the first's.", "known_errors": "The changes from the pure host missed their check against six measured alloys, of Cu, Ag, Ni and Ge. All fell, as measured, but five fell too far, and the median error was 91% (19 mJ/m²). In Cu that can take the energy below zero, where the measured ones stay positive. The one semiconductor was GeSi, whose measured change is within its own error. Real alloys needn't be random. Denser k-meshes moved three metallic alloys' energies by about 2 mJ/m² or less, which is up to a third of a small one. Six pure metals in this short cell were within 3 mJ/m² of their own records, which is 16% for Ag. Dilute cells from different seeds can be alike, and then understate the error. ", "doubts": ["Some of these results are doubtful; see the notes after them."], "fault_energy_mJ_per_m2": {"r2SCAN": 239, "PBEsol": 193, "RPBE": 217}, "agreement": "The methods agree on the sign. They span 46, or 21% of their mean size.", "by_cell_r2SCAN_mJ_per_m2": [240, 240, 238], "by_slip_mJ_per_m2": {"r2SCAN": [202, 247, 227, 248, 262, 254], "PBEsol": [176, 199, 181, 197, 207, 200], "RPBE": [226, 213, 204, 217, 225, 221]}, "standard_deviation_of_single_slips_r2SCAN_mJ_per_m2": 21.8, "at_the_fault_r2SCAN": {"on_the_coarser_mesh_mJ_per_m2": 236, "expansion_along_the_normal_ang": 0.05, "bonds_across_a_plane": {"Ti–Ti": {"count": 9.0, "mean_ang": 2.973}, "Ti–Zr": {"count": 17.7, "mean_ang": 3.055}, "Zr–Zr": {"count": 9.0, "mean_ang": 3.133}}}, "before_the_slip_r2SCAN": {"a_ang": 3.106, "c_ang": 4.881, "a_over_the_host's": 1.0581, "bonds_in_the_cell": {"Ti–Ti": {"count": 108.0, "mean_ang": 3.012}, "Ti–Zr": {"count": 216.0, "mean_ang": 3.067}, "Zr–Zr": {"count": 108.0, "mean_ang": 3.141}}, "cell_ang": [[9.319, -5.38, 0.0], [0.0, 10.761, 0.0], [0.0, 0.0, 14.644]], "atoms_ang": ["Zr 1.480 0.855 1.317", "Zr 3.142 3.708 1.137", "Zr 4.773 0.795 1.210", "Zr 6.264 3.579 1.240", "Ti 7.761 0.882 1.215", "Ti -0.026 8.937 1.228", "Zr 1.558 6.409 1.359", "Ti 3.213 -1.841 1.294", "Ti 4.724 6.332 1.137", "Ti 6.198 -1.830 1.246", "Ti 7.741 -4.519 1.108", "Zr -0.156 3.589 1.159", "Zr 3.273 1.838 3.708", "Zr 4.530 4.620 3.694", "Ti 6.290 1.629 3.666", "Zr 7.914 4.499 3.627", "Ti -0.118 7.176 3.630", "Ti 1.658 -1.112 3.604", "Ti 3.168 7.335 3.725", "Ti 4.576 -0.889 3.670", "Zr 6.154 -3.617 3.585", "Ti 7.721 -0.772 3.601", "Zr -0.168 1.860 3.691", "Zr 1.448 4.442 3.743", "Zr 1.547 0.871 6.013", "Ti 3.070 3.689 6.169", "Ti 4.746 0.871 6.056", "Zr 6.174 3.473 6.036", "Zr 7.845 0.790 6.183", "Zr 0.135 8.917 6.077", "Ti 1.612 6.319 5.952", "Ti 3.122 -1.714 6.103", "Ti 4.557 6.341 6.099", "Zr 6.182 -1.811 6.020", "Zr 7.648 -4.515 6.306", "Ti -0.046 3.553 6.160", "Zr 3.145 1.794 8.445", "Zr 4.862 4.568 8.588", "Ti 6.207 1.849 8.544", "Ti 7.813 4.331 8.579", "Zr 0.094 7.257 8.617", "Ti 1.429 -0.787 8.550", "Zr 3.104 7.110 8.489", "Zr 4.776 -0.818 8.563", "Ti 6.098 -3.508 8.578", "Ti 7.742 -1.154 8.566", "Ti 0.011 1.837 8.551", "Zr 1.384 4.496 8.524", "Zr 1.488 0.968 10.985", "Zr 3.152 3.725 10.980", "Zr 4.728 0.997 11.023", "Ti 6.385 3.538 11.032", "Zr 7.722 0.743 10.908", "Ti -0.062 9.025 11.005", "Ti 1.554 6.290 10.991", "Zr 3.005 -1.822 10.903", "Ti 4.744 6.349 11.039", "Ti 6.266 -1.931 11.013", "Zr 7.681 -4.538 10.883", "Ti -0.128 3.560 11.015", "Zr 3.102 1.834 13.456", "Ti 4.893 4.520 13.354", "Ti 6.282 1.897 13.429", "Ti 7.782 4.535 13.419", "Zr -0.087 7.190 13.395", "Zr 1.509 -0.931 13.494", "Zr 3.189 7.050 13.428", "Zr 4.748 -1.014 13.399", "Ti 6.325 -3.599 13.457", "Ti 7.620 -0.918 13.427", "Ti -0.124 1.774 13.403", "Zr 1.430 4.506 13.367"]}, "notes_on_the_results": {"doubts": ["For 11 of the structures r²SCAN's search found a state with moments on most atoms of an element, of up to 0.7 μB, and up to 0.6 meV an atom lower. The host isn't a magnet, so that was taken as the functional's error, and the state without spin is given. Other structures kept more local moments, so their energies may be too low against these.", "r²SCAN gave atoms moments of up to 0.76 μB, though the host isn't a magnet. It tends to overstate metals' magnetism."]}, "run_times": ["r²SCAN relaxation of the perfect crystal, in the DFT code (2 atoms): 17 s on 8 vCPUs (AMD EPYC).", "r²SCAN relaxation and single point of the perfect alloy, in the DFT code, 3 runs (72 atoms): 2,024 to 2,696 s each on 16 vCPUs (Intel Xeon).", "r²SCAN relaxation and single point of the alloy, slipped on one plane, in the DFT code, 18 runs (72 atoms): 2,207 to 17,775 s each on 16 vCPUs (AMD EPYC, Intel Xeon).", "PBEsol search for the perfect crystal's volume, in the DFT code (2 atoms): 5 s on 8 vCPUs (AMD EPYC).", "PBEsol single points on r²SCAN's structures, in the DFT code, 7 runs (72 atoms): 327 to 661 s each on 16 vCPUs (AMD EPYC 9755, Intel Xeon, Intel Xeon 6975P-C, Intel Xeon Platinum 8488C).", "RPBE search for the perfect crystal's volume, in the DFT code (2 atoms): 7 s on 8 vCPUs (AMD EPYC).", "RPBE single points on r²SCAN's structures, in the DFT code, 7 runs (72 atoms): 319 to 686 s each on 16 vCPUs (AMD EPYC, AMD EPYC 9755, Intel Xeon, Intel Xeon 6975P-C, Intel Xeon Platinum 8488C)."]}